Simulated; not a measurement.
{"formula": "La2Cu3GaSn4", "space_group": "P-4m2", "property": "optical response and colour of a metal", "method": {"name": "r²SCAN", "program": "dft", "known_error": "In our tests on 21 metals, its reflectance near 633 nm missed the measured one by 4 percentage points in the median, but by 19 to 28 in copper, TiN and AuAl₂, and in an earlier test by 38 in VN."}, "notes": ["The spectrum is that of independent particles, without local fields or spin–orbit coupling. The free electrons' damping isn't calculated, but taken as 0.1 eV. The transitions between bands are smeared by 0.1 eV, and their lifetimes, which would smooth peaks and dips, are left out.", "A reflectance is a flat surface's at normal incidence, and the colour is that of its mirror reflection in daylight. They and ε are means over polarisations. The film is free-standing and has that mean ε, and the sunlight is AM1.5G. The sphere is far smaller than the wavelength, and a value for a range is a mean over photon energy.", "r²SCAN puts the filled d bands of Cu too high, so any transitions from them begin too low, in a true metal by some tenths of an eV. r²SCAN misplaces the f levels of La, so the transitions from or to them are unreliable.", "The lowest plasmon is taken as the first energy at which ε₁ rises through zero with an ε₂ under 2, or under 5 if that zero is sharp. The strongest peak of energy loss can lie far higher. Over 8 eV ε₁ often grazes zero, so the plasmon can be many eV wide, and another zero could have counted. Its energy hasn't been tested against measurement.", "The remaining notes are on the crystal's structure and ground state.", "r²SCAN puts grey tin, the reference for Sn, about 0.1 eV per atom too far below white tin, the metal (against the real difference in Mehl et al., arXiv:2010.07168). So a metal's formation energy can be about 0.1 eV too high for each Sn atom, as our fit to measured intermetallics also finds, with a wide scatter. That changes its energy above the hull only where elemental Sn is a competing phase."], "structure": {"cell": {"a": 4.518, "c": 10.827}, "sites": [["La", "2g", 0, 0.5, 0.2474], ["Cu", "1a", 0, 0, 0], ["Cu", "2g", 0, 0.5, 0.6302], ["Ga", "1b", 0.5, 0.5, 0], ["Sn", "1c", 0.5, 0.5, 0.5], ["Sn", "1d", 0, 0, 0.5], ["Sn", "2g", 0, 0.5, 0.8633]], "relaxed_in": "r²SCAN", "starting_structure": "a calculated one from the Alexandria database"}, "values": {"unscreened_plasma_energy_of_free_electrons_eV": 3.07, "least_unscreened_plasma_energy_over_polarisations_eV": 1.52, "polarisation_of_plasmon_and_onset": "across c", "lowest_plasmon_eV": 13.18, "interband_onset_eV": null, "reflectance_percent": {"450 nm": 57, "550 nm": 57, "633 nm": 58, "650 nm": 58}, "permittivity_at_633_nm": {"ε1": -1.9, "ε2": 24}, "interband_ε2": {"0.5 eV": 68, "0.75 eV": 53, "1 eV": 37, "1.25 eV": 31, "1.5 eV": 27, "2 eV": 23, "3 eV": 15, "5 eV": 8.6}, "plasmonic_quality_−ε1/ε2_at_633_nm": 0.08, "colour_CIELAB": {"L*": 80, "a*": 1, "b*": 0, "C*": 1}, "sunlight_absorbed_by_an_opaque_piece_percent": 39, "daylight_through_a_10_nm_film_percent": 20, "width_of_hyperbolic_range_eV": 0.0, "absorption_of_a_small_sphere_in_water_um2_per_um3": {"400 to 700 nm": 14, "700 to 1350 nm": 4.7}, "mean_interband_ε2_from_800_to_2500_nm": 40}, "ground_state": {"method": "r²SCAN", "program": "dft", "energy_above_hull_meV_per_atom": 32, "magnetic_order": "none"}, "notes_on_the_results": {"notes": ["The free electrons' plasma energy is 3.07 eV (3.6 across c and 1.5 along c). The plasmon is given for light polarised across c, where the crystal conducts best. With the transitions between bands, the lowest plasmon lies at 13.18 eV, where that polarisation's ε₁ rises through zero and ε₂, with the free electrons' part, is 0.44.", "For light polarised across c, the ε₂ of the transitions between bands is already over 1 at 0.3 eV, the lowest energy that is looked at, so no onset is given. A clear window, in which it stays under 1 just above the plasmon, is looked for only where the plasmon lies under 5 eV.", "At 633 nm, by axis, ε is −3.6 + 24i across c and 1.4 + 23i along c. Depending on the polarisation, it reflects 60% across c and 55% along c, a contrast of 5 points.", "The absorption of a small sphere of it in water has no strong, clear peak between 0.5 and 5 eV, but rises to 64 μm² per μm³ by 5 eV. The sphere's plasmon needs ε₁ near −3.5 and a small ε₂.", "From 0.3 eV, the lowest energy that is looked at, to 2.73 eV, ε₁ is negative for one polarisation and positive for another. But to count as hyperbolic it has to be larger in size than ε₂ in both, and no such range is 0.05 eV wide. Within that stretch it comes nearest at 0.52 eV, where ε is −76 + 83i across c and 42 + 41i along c."]}, "run_times": {"this_property": ["r²SCAN single point with independent-particle optics (10 atoms, 256 k-points, 128-point k-mesh for the optics, 162 bands, k·p interpolation between the k-points): 2.3 min on 4 vCPUs (AMD EPYC)."]}}